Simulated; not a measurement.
{"formula": "CaTi2O5", "space_group": "Cmcm", "property": "band gap", "method": {"name": "HSE06, without phonons or spin–orbit coupling, but for the values that name the coupling", "program": "dft"}, "notes": ["HSE06's band edges were sought on its k-mesh, at points where the ground state's bands lie at or near their edges, and where its own levels pointed to a narrower gap. So a place that symmetry doesn't fix is usually taken from those bands, and is only rough.", "Coordinates of k are in the reciprocal axes of the conventional cell."], "values": {"band_gap_eV": 4.41, "gap_type": "indirect, but nearly direct", "valence_top_at": "near k = (0.31, 0.08, 0)", "conduction_bottom_at": "Γ", "least_direct_gap_eV": 4.43, "least_direct_gap_at": "Γ", "band_gap_with_spin_orbit_eV": 4.41}, "structure": {"cell": {"a": 3.682, "b": 10.386, "c": 10.536}, "sites": [["Ca", "4c", 0, 0.1997, 0.25], ["Ti", "8f", 0, 0.1238, 0.5665], ["O", "4c", 0, 0.8196, 0.25], ["O", "8f", 0, 0.0449, 0.105], ["O", "8f", 0, 0.3174, 0.0553]], "relaxed_in": "r²SCAN", "starting_structure": "a calculated one from the Open Quantum Materials Database"}, "ground_state": {"method": "r²SCAN", "program": "dft", "energy_above_hull_meV_per_atom": 74, "band_gap_eV": 3.19, "magnetic_order": "none"}, "notes_on_the_results": {"notes": ["Spin–orbit coupling doesn't change the gap in r²SCAN on this structure, and so is taken not to change HSE06's.", "The remaining notes are on the crystal's structure and ground state.", "The crystal lies 74 meV per atom above another structure of this formula, one built by analogy with a form of CaGe₂O₅, in space group Pbam."], "on_the_method": {"known_error": "In our tests on 35 oxides of early transition metals to which it gave over 4 eV, HSE06's gap was always wider than the measured one, mostly an edge of absorption, by 1.0 eV on average."}}, "run_times": {"this_property": ["HSE06 single point with band energies (16 atoms, 24 k-points, bands at 4 k-points): 17 s on 16 vCPUs (AMD EPYC).", "r²SCAN+SOC single point with band energies (16 atoms, 48 k-points, with a search for the band edges over many further k-points): 13 s on 16 vCPUs (AMD EPYC).", "Together these used 8.0 vCPU-minutes.", "Of these, the runs added for a study of the band edges with spin–orbit coupling (methods run: r²SCAN+SOC) used 3.5 vCPU-minutes.", "A calculation may also rest on runs that weren't added for it."]}}